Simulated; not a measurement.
{"formula": "MnSn5Br12", "space_group": "C2/m", "property": "effective masses", "method": {"name": "r²SCAN+U+rVV10 without spin–orbit coupling or phonons, as the bare bands' conductivity masses, averaged over each edge's carriers at 300 K", "program": "The DFT code and BoltzTraP2 26.3.1", "known_error": "We have no test on magnets, whose masses depend strongly on the functional and the U."}, "notes": ["The layers lie in the ab plane.", "A carrier's mass is the harmonic mean over directions.", "The distance to the next band is the least at one k-point, among the states within 0.1 eV of the edge.", "A density-of-states mass is that of one band with both spins which would hold as many carriers.", "Spin–orbit coupling on its heavy atoms can change the masses markedly.", "The moments are held in their order, which a real crystal may have lost at 300 K. Another order, even of nearly the same energy, can halve or double a heavy mass.", "Values are capped at 50 mₑ. A heavier mass is only rough, and the interpolation's noise can make it far too light.", "The calculated cell is nearly 3 copies of a smaller one. That folds the bands, so the next band can be the same one, brought from another wavevector.", "These masses can depend strongly on the U, and with the same U two codes differed by a quarter in one of our tests. Real carriers in such a crystal may hop as small polarons, which are left out.", "The remaining notes are on the crystal's structure and ground state.", "In our tests on five chlorides and bromides, the gap in r²SCAN with a U was up to 1.5 eV too narrow.", "r²SCAN+U+rVV10 can choose the wrong magnetic order, or give one to a crystal that really has none."], "caution": "The crystal's structure or ground state is in some doubt; see the notes after the results.", "structure": {"cell": {"a": 7.341, "b": 12.707, "c": 12.829, "beta": 78.95}, "sites": [["Mn", "2a", 0, 0, 0], ["Sn", "2d", 0, 0.5, 0.5], ["Sn", "4g", 0, 0.3333, 0], ["Sn", "4h", 0, 0.1663, 0.5], ["Br", "4i", 0.2158, 0, 0.3633], ["Br", "4i", 0.3454, 0, 0.8763], ["Br", "8j", 0.1108, 0.1523, 0.1236], ["Br", "8j", 0.2105, 0.3317, 0.3647]], "relaxed_in": "r²SCAN+U+rVV10 (U = 1.7 eV on Mn)", "starting_structure": "a calculated one from the Alexandria database"}, "values": {"electron_mass_mₑ": 0.52, "electron_masses_by_direction_mₑ": {"along a": 0.35, "along b": 0.35, "normal to the ab plane": "over 50"}, "electron_mass_within_layers_mₑ": 0.35, "electron_density_of_states_mass_mₑ": 0.91, "effective_density_of_conduction_states_at_300_K_per_cm3": 2.2e+19, "distance_to_the_next_conduction_band_of_its_spin_eV": 0.13, "distance_to_the_conduction_bottom_of_the_other_spin_eV": 0.01, "hole_mass_mₑ": 2.1, "hole_masses_by_direction_mₑ": {"at 6° from a": 1.5, "along b": 1.9, "at 6° from the normal to the ab plane": 4.6}, "hole_mass_within_layers_mₑ": 1.7, "hole_density_of_states_mass_mₑ": 4.0, "effective_density_of_valence_states_at_300_K_per_cm3": 2e+20, "distance_to_the_next_valence_band_of_its_spin_eV": 0.0, "distance_to_the_valence_top_of_the_other_spin_eV": 0.02}, "ground_state": {"method": "r²SCAN+U+rVV10", "program": "dft", "energy_above_hull_meV_per_atom": 48, "magnetic_order": "ferromagnetic", "kind_of_order_is_decided_in_this_method": false}, "notes_on_the_results": {"notes": ["Electrons: 0.35 mₑ along a, 0.35 along b and 170 normal to the ab plane, with a harmonic mean of 0.52. Within the layers the harmonic mean is 0.35. Their density-of-states mass, that of one band with both spins which would hold as many carriers as all their valleys do, is 0.91 mₑ. At the edge's own wavevector, the next band of its spin lies 0.19 eV higher. Among the states within 0.1 eV of the edge, that vertical distance falls to about 0.13 eV. The other spin's edge lies about 0.01 eV higher.", "The remaining notes are on the crystal's structure and ground state.", "The magnetic order is undecided, since the lowest states are too close to rank with confidence. The spins lie 7.3 Å or more apart and hardly couple, so they would be paramagnetic at all but the lowest temperatures."]}, "run_times": {"this_property": ["r²SCAN+U+rVV10 single point with band energies, 6 runs (18 atoms, 108 k-points, spin-polarised): from 40 s (bands at 32 k-points) to 2.4 min (bands at 320 k-points) on 16 vCPUs (Intel Xeon), summing to 10 min.", "BoltzTraP2, band interpolation and Boltzmann transport (18 atoms, 14 bands, 647 irreducible k-points): 18 s on 4 vCPUs (Intel Xeon).", "Together these used 2.7 vCPU-hours."]}}